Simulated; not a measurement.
{"formula": "Na3In2CrO6", "space_group": "C2/m", "property": "refractive index and optical absorption", "method": {"name": "r²SCAN+U by independent particles, moved to HSE06's gap, without excitons, local fields, phonons or spin–orbit coupling", "program": "dft", "known_error": "We have no test on magnets, and in our tests on 54 other crystals with direct gaps over 1.2 eV, it missed the refractive index measured below the gap by 3% on average."}, "notes": ["In a magnet one shift for all transitions is crude, and those within an ion's own shell, which colour many such crystals, are missing.", "Spin–orbit coupling, which is left out, may change the gap and this spectrum.", "The onsets share the error of HSE06's gap. In our tests on 44 magnetic insulators of 3d metals, HSE06 missed the measured gap, mostly an edge of absorption, by 0.7 eV on average, and was usually too wide.", "The remaining notes are on the crystal's structure and ground state.", "In our tests on oxides, the gap in r²SCAN with a U missed measured ones by 0.5 eV on average, and was about as often too wide as too narrow.", "r²SCAN+U can choose the wrong magnetic order, or give one to a crystal that really has none."], "structure": {"cell": {"a": 5.478, "b": 9.486, "c": 5.693, "beta": 108.73}, "sites": [["Na", "2a", 0, 0, 0], ["Na", "4g", 0, 0.3363, 0], ["In", "4h", 0, 0.1668, 0.5], ["Cr", "2d", 0, 0.5, 0.5], ["O", "4i", 0.2554, 0, 0.7062], ["O", "8j", 0.2262, 0.3432, 0.7089]], "relaxed_in": "r²SCAN+U (U = 1 eV on Cr)", "starting_structure": "a calculated one from the Alexandria database"}, "values": {"refractive_index_at_long_wavelengths": 1.88, "electronic_permittivity": 3.54, "refractive_index_at_589_nm": 1.92, "refractive_index_at_589_nm_by_polarisation": {"perpendicular to the ab plane": 1.84, "at 38° from a": 1.96, "at 38° from b": 1.96}, "birefringence_at_long_wavelengths": 0.105, "birefringence_at_589_nm": 0.117, "abbe_number": 32, "onset_of_direct_absorption_at_1_per_μm_eV": 4.63, "onset_above_band_gap_eV": 0.86, "onset_of_direct_absorption_at_10_per_μm_eV": 5.13, "direct_absorption_at_589_nm_per_μm": 0, "efficiency_of_an_ideal_solar_cell_0.5_μm_thick_by_direct_absorption_percent": 0.0}, "ground_state": {"method": "r²SCAN+U", "program": "dft", "energy_above_hull_meV_per_atom": 27, "magnetic_order": "antiferromagnetic"}, "notes_on_the_results": {"notes": ["Every transition is moved up by 1.14 eV, which makes the least direct gap 3.83 eV, as in HSE06. The band gap in HSE06 is 3.77 eV, and without phonons nothing is absorbed between the two.", "The transition across r²SCAN+U's least direct gap is forbidden or nearly so: its Kane energy 2|p|²/m is under 0.01 eV. The first transition at that point whose mean Kane energy is 1 eV or more lies 1.18 eV higher.", "Direct absorption that is under 1 per μm, but can still matter in a thick piece, begins at the least direct gap of 3.83 eV.", "Some polarisation reaches 1 per μm at 4.46 eV, and at 4.88 eV all of them do, a spread of 0.42 eV. The first polarisation lies at 28° from a and the last nearly perpendicular to the ab plane, 83° apart.", "Up to 11 eV, the mean ε₂, smoothed by 0.1 eV, has peaks of 4.2 at 6.4 eV and 4.7 at 7.3 eV."]}, "run_times": {"this_property": ["HSE06 single point with band energies (24 atoms, 32 k-points, bands at 4 k-points, spin-polarised): 58 s on 16 vCPUs (Intel Xeon).", "r²SCAN+U single point with independent-particle optics (24 atoms, 144 k-points, 72-point k-mesh for the optics, 178 bands, k·p interpolation between the k-points, spin-polarised): 2.1 min on 16 vCPUs (Intel Xeon).", "r²SCAN+U single point with independent-particle optics (24 atoms, 144 k-points, 1 k-point for the optics, 46 empty bands, spin-polarised): 52 s on 16 vCPUs (Intel Xeon).", "Together these used 62 vCPU-minutes."]}}